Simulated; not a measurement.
{"formula": "CsSnI3", "space_group": "Pnma", "property": "relaxed structure and ground state", "method": {"name": "r²SCANh", "program": "dft", "in_general": "The crystal is relaxed with density functional theory in a plane-wave PAW code, using r²SCANh, a hybrid of r²SCAN with a tenth of exact exchange, with spin. DFT starts from a learned potential's guess (PET-MAD or PET-OMat) where that lies near the starting structure, and from the starting structure too where the guess goes far. A few collinear magnetic orders are tried wherever a moment survives, and the relaxation keeps the starting symmetry unless such an order lowers it. All this is at 0 K, for perfectly ordered crystals, without zero-point energy, spin–orbit coupling, a Hubbard U or long-range dispersion forces. Here r²SCAN relaxes each crystal first and searches its magnetic orders. r²SCANh then relaxes it again on a coarser k-mesh, and its energy is corrected to the usual mesh by the change that r²SCAN shows between the two. That leaves an error of about 2 meV per atom in an insulator, and up to 20 in a metal. Where both functionals give a crystal no moments and a gap of over 0.15 eV, and r²SCAN shows that the coarser mesh displaces its structure, that is corrected in the same way.", "caveats": ["Spin–orbit coupling, which is left out, may narrow this gap. In our tests on 207 iodides, pooled over methods from PBE and r²SCAN to hybrids and G₀W₀, it took 0.2 eV off the gap in the median, and up to 0.5.", "Two forms have this group. This is the black perovskite, and the yellow form is calculated apart."]}, "structure": {"cell": {"a": 8.854, "b": 12.414, "c": 8.573}, "sites": [["Cs", "4c", 0.0591, 0.25, 0.5189], ["Sn", "4a", 0, 0, 0], ["I", "4c", -0.0021, 0.25, 0.0584], ["I", "8d", 0.2061, 0.5299, 0.2963]], "relaxed_in": "r²SCANh", "starting_structure": "a calculated one from the Materials Project", "before_relaxation": {"space_group": "Pnma", "cell": {"a": 8.678, "b": 12.624, "c": 8.73}, "sites": [["Cs", "4c", 0.005, 0.25, 0.4906], ["Sn", "4a", 0, 0, 0], ["I", "4c", 0.0004, 0.25, 0.0198], ["I", "8d", 0.2024, 0.5083, 0.2972]]}}, "values": {"volume_Å3_per_atom": 47.12, "density_g_per_cm3": 4.46, "formation_energy_eV_per_atom": -1.079, "band_gap_eV": 1.22, "least_direct_gap_eV": 1.22, "magnetic_order": "none"}, "notes_on_the_results": {"notes": ["Relaxed CsSnI₃: space group Pnma, 20 atoms in the primitive cell, 47.12 Å³ per atom, 4.46 g/cm³", "Neighbours: Cs has 9 I at 3.94 to 4.66 Å [1 more I at 5.01 Å]. Sn has 6 I (2 at 3.14, 2 at 3.15 and 2 at 3.16 Å) [SnI₆ octahedron]. I1 has 2 Sn at 3.14 Å (162° apart) and 3 Cs (1 at 3.94, 1 at 3.99 and 1 at 4.66 Å). I2 has 2 Sn at 3.15 and 3.16 Å (156° apart) and 3 Cs (1 at 3.94, 1 at 4.17 and 1 at 4.18 Å).", "DFT ends in this structure both from the starting structure and from a learned potential's guess. Those two relaxations were in r²SCAN, from whose result r²SCANh went on.", "Formation energy: −1.079 eV per atom, from bcc Cs (space group Im-3m), grey Sn (space group Fd-3m) and solid I₂ (space group Cmce).", "Magnetism: no moments.", "r²SCAN had relaxed the crystal to 47.28 Å³ per atom.", "Band gap (r²SCANh): 1.22 eV, direct, at Γ. Spin–orbit coupling, which is left out, may narrow this gap. In our tests on 207 iodides, pooled over methods from PBE and r²SCAN to hybrids and G₀W₀, it took 0.2 eV off the gap in the median, and up to 0.5. On this structure r²SCAN's gap is 0.86 eV, and direct."]}, "run_times": {"this_calculation": ["r²SCAN single point, 4 runs (20 atoms): from 40 s (18 k-points, spin-polarised) to 59 s (8 k-points) on 4 vCPUs, summing to 3.1 min.", "r²SCAN single point, 2 runs (20 atoms, 64 k-points): 21 to 40 s each on 16 vCPUs.", "r²SCAN relaxation, 5 runs (20 atoms): from 8 s (18 k-points, 2 steps) to 60 s (24 k-points, 8 steps) on 16 vCPUs, summing to 2.7 min.", "r²SCAN relaxation (20 atoms, 8 k-points, 5 steps): 1.9 min on 4 vCPUs (Intel Xeon).", "r²SCANh relaxation (20 atoms, 8 k-points, 4 steps): 75 s on 32 vCPUs (Intel Xeon).", "r²SCANh single point, 2 runs (20 atoms, 8 k-points): 23 s each on 32 vCPUs (AMD EPYC).", "r²SCAN single point with band energies (20 atoms, 24 k-points, bands at 52 k-points): 26 s on 16 vCPUs (AMD EPYC).", "r²SCAN single point with band energies (20 atoms, 24 k-points, bands at 4 k-points): 24 s on 4 vCPUs (AMD EPYC).", "Together these used 2.5 vCPU-hours."]}}